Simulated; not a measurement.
{"material": "amorphous La₄₀Ti₃₂Ta₂₈ oxide", "nominal_atomic_percent": {"La": 13.61, "O": 65.99, "Ta": 9.52, "Ti": 10.88}, "how_its_cells_were_made": "The learned potential PET-MAD-S 1.6 cooled 6 melts of about 101 atoms (starting temperature 4000 to 4400 K) at 88 to 97 K/ps, with its pressure corrected to DFT's, to 45% of their starting temperature, and then to 300 K in a few ps. VASP, in r²SCAN+rVV10 without spin, then relaxed each glass's atoms and volume at 0 K. Springs kept the hot anions from pairing. So fast a quench leaves more disorder than a real glass has, and the composition may really crystallise or unmix.", "cell": "Number 3 of 6. One cell's values scatter about the glass's.", "atoms_in_the_cell": {"La": 14, "O": 68, "Ta": 10, "Ti": 11}, "structure": {"method": "A learned potential's quench, last relaxed in r²SCAN+rVV10 by our DFT code.", "cubic_cell_side_angstrom": 11.208, "positions_angstrom": {"La": [[9.55, 0.46, 8.05], [0.77, 5.17, 5.44], [7.74, 5.88, 3.78], [9.21, 9.18, 3.13], [9.01, 5.49, 11.2], [6.56, 1.44, 10.81], [6.42, 1.46, 3.37], [2.94, 2.34, 4.53], [4.42, 7.31, 7.13], [1.98, 10.85, 2.04], [3.83, 5.91, 3.0], [11.02, 9.05, 10.62], [9.58, 7.99, 7.12], [2.71, 4.44, 9.09]], "O": [[4.34, 0.33, 3.99], [9.23, 10.06, 0.78], [5.18, 8.89, 5.22], [4.61, 7.97, 1.15], [4.02, 5.07, 7.24], [10.13, 0.22, 2.99], [3.18, 0.49, 6.44], [9.41, 1.31, 5.58], [2.24, 9.36, 11.2], [4.25, 6.02, 10.36], [3.79, 4.42, 1.22], [3.47, 0.56, 0.18], [6.73, 6.56, 11.01], [6.97, 4.16, 6.43], [2.57, 9.59, 4.01], [9.45, 5.08, 5.68], [3.3, 2.17, 8.36], [6.19, 10.4, 1.41], [8.04, 8.06, 5.16], [0.24, 2.09, 8.75], [10.9, 9.6, 4.98], [0.78, 4.99, 2.7], [8.96, 2.92, 7.58], [7.43, 10.56, 4.26], [8.05, 10.05, 7.05], [7.08, 3.96, 10.49], [6.39, 5.75, 8.5], [5.6, 10.87, 6.79], [10.65, 3.23, 4.38], [2.46, 2.09, 2.24], [10.72, 6.93, 0.59], [1.79, 6.84, 9.74], [4.97, 2.46, 6.08], [1.54, 2.77, 6.43], [2.24, 6.9, 1.31], [5.01, 3.66, 3.93], [8.8, 7.47, 9.44], [0.46, 7.36, 6.36], [0.51, 4.83, 7.87], [3.02, 4.75, 4.87], [0.4, 8.92, 2.13], [8.94, 4.99, 8.79], [5.49, 6.11, 5.01], [7.48, 7.83, 2.15], [10.42, 9.55, 8.53], [0.36, 0.3, 0.26], [5.28, 2.09, 1.47], [6.13, 5.22, 1.88], [1.24, 0.72, 4.15], [2.73, 8.89, 6.38], [1.65, 7.12, 4.04], [6.45, 8.29, 7.78], [6.3, 2.36, 8.41], [5.01, 0.03, 9.21], [10.83, 2.39, 1.38], [10.74, 3.94, 10.4], [0.36, 0.29, 6.68], [9.21, 4.65, 2.17], [10.11, 6.97, 3.39], [7.98, 1.43, 1.56], [7.81, 3.27, 4.14], [6.55, 9.0, 10.21], [4.64, 3.3, 10.42], [3.92, 8.7, 9.43], [7.62, 11.16, 9.3], [1.94, 2.8, 10.8], [9.5, 1.43, 10.5], [2.03, 11.07, 8.94]], "Ta": [[7.29, 4.08, 8.28], [0.45, 7.03, 2.25], [8.98, 3.23, 5.54], [3.53, 2.48, 0.77], [3.82, 10.23, 5.25], [6.31, 8.67, 0.92], [4.79, 1.38, 7.57], [9.63, 0.67, 1.15], [5.51, 4.89, 0.15], [3.06, 7.55, 10.84]], "Ti": [[10.91, 0.31, 4.85], [3.27, 10.49, 9.96], [10.47, 3.87, 8.6], [6.99, 9.51, 5.6], [1.28, 8.51, 5.22], [0.25, 2.08, 10.71], [10.68, 3.75, 2.61], [7.05, 7.35, 9.36], [6.47, 10.13, 8.49], [4.98, 4.44, 5.58], [1.62, 1.32, 7.48]]}}, "density": {"method": "The volume that VASP's r²SCAN+rVV10 gave after the learned potential's quench.", "known_error": "It was 4% from the measured density (root mean square) in 45 oxide glasses and dense films.", "g_per_cm3": 6.33}, "thermal_conductivity": {"method": "Calculated by the harmonic theory of Allen and Feldman, in r²SCAN+rVV10 without spin, by our plane-wave PAW DFT code. That relaxed the cell's atoms again at its volume, to 0.003 eV/Å, and found its force constants by perturbation theory, at 500 eV and Γ. They were interpolated to 4×4×4 wavevectors, with the long-ranged forces of the Born charges. A mode's diffusivity sums its couplings to the others by the heat flux, and we gave that sum's delta function a Gaussian's standard deviation of 1 meV, which is four spacings of the lower half of the modes. The modes have Bose–Einstein statistics, and the structure is frozen at every temperature. Anharmonicity, the long free paths of sound waves, any electrons' heat and a film's interfaces are left out.", "known_error": "It usually reads low, and it failed its check on films. For about 55 bulk oxide glasses at room temperature, it gave a median 0.8 of the measured value, and 0.65 to 1.1 for eight in ten. About a quarter of those were measured as diffusivities, which we multiplied by our own heat capacities. For 19 oxide and nitride films the median was 0.8 too, but that range was 0.5 to 1.6, and it predicted the changes between one laboratory's films no better than assuming none. In–Zn and In–Ga–Zn oxides read 0.45 to 0.75, and no oxide of Hf or Zr could be checked. Other temperatures are nearly unchecked, and the cold values can be much lower still, as Si₃N₄'s was at 100 K.", "at_300_k_w_per_m_k": 0.738, "along_x_y_and_z_at_300_k_w_per_m_k": [0.726, 0.744, 0.745], "by_temperature_w_per_m_k": {"100 K": 0.371, "150 K": 0.509, "200 K": 0.611, "250 K": 0.685, "300 K": 0.738, "400 K": 0.805, "500 K": 0.843, "600 K": 0.865}}, "dielectric_response": {"method": "Perturbation theory in r²SCAN+rVV10 by our DFT code, on a shifted 2×2×2 mesh, with the ions' part from the harmonic modes at Γ. One soft mode can dominate that part in a cell.", "known_error": "These weren't themselves checked against measurements. In 356 oxide cells both constants were a median 2% above those of a method in VASP, whose static constant erred by about 25% against measured oxides. That one was 1.6 to 1.8 times too high for five of nine films with much La or Zr, and only 0.4 to 0.6 of the four highest measured constants, those of Nb₂O₅, SrTa₂O₆, LaLuO₃ and a bismuth borate.", "electronic_dielectric_constant": 4.49, "static_dielectric_constant": 24.2, "mean_born_charges_e": {"La": 4.39, "O": -2.49, "Ta": 5.74, "Ti": 4.59}}, "run_times": ["r²SCAN+rVV10 relaxation, perturbation theory with a field and Allen–Feldman sums in our DFT code (103 atoms): 733 s on 16 vCPUs (AMD EPYC)."]}